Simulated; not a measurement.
{"title": "Dissociative adsorption, on bare Ge(100), with buckled dimers (p(2×2)): H₂O dissociates at a bond to H", "sort": "dissociative adsorption", "process": "Steps of this sort occur in chemical vapour and atomic layer deposition. These molecules and this surface are one of many combinations that were calculated for comparison, and need not be a working process.", "equation": "H₂O → OH* + H*", "notation": "A star marks what is bound to the surface.", "surface": "bare Ge(100), with buckled dimers (p(2×2))", "molecules": ["H₂O, water"], "series": [{"series": "on several surfaces: H₂O dissociates at a bond to H", "what_changes": "the surface", "here": "bare Ge(100), with buckled dimers (p(2×2))"}, {"series": "on bare Ge(100), with buckled dimers (p(2×2)): HY dissociates at a bond to H", "what_changes": "the molecule HY", "here": "H₂O"}], "method": {"slab": "The slab was cut from the bulk crystal, with 7 atomic layers and an H-capped back. The lowest 2 layers and their H are held. The cell has r²SCAN+rVV10's own lattice constants. The p(2×2) buckling stands in for the real face's closely related c(4×2). For this record DFT relaxed all but the 32 held atoms of the slab's 72 (Ge₅₆H₁₆), in a periodic cell of 11.31 by 11.31 Å at 90° (1.28 nm²) that is 25 Å high.", "dft": "Plane-wave PAW DFT in our DFT code, with a cutoff of 540 eV (around which the plane waves fade out), a 2×2 mesh of k-points shifted from Γ by 0.5 and 0.5 of a step, Gaussian smearing of 0.01 eV and a dipole correction. Each gas is one molecule in a box, at the same cutoff. Structures were converged on r²SCAN+rVV10's own forces, to 0.03 eV/Å unless a doubt says otherwise, by our optimiser, in which a learned potential only chooses the next point. Each energy is then a single point with a search for lower electronic states, magnetic ones included. The values in HSE06-D3(BJ), rev-vdW-DF2 and RPBE are such single points on r²SCAN+rVV10's structures, and not those methods' own minima or saddles. RPBE has no dispersion term, so can put a state that dispersion binds, as it does a large adsorbed molecule, far too high. The values on a finer k-mesh are single points on the same structures. VASP 6.6.1 repeated r²SCAN+rVV10's single points, with its own PAW datasets and a cutoff of 600 eV.", "search": "Paths were searched with the potential PET-MAD (PET-MAD-S 1.6, learned from r²SCAN without spin), with D3(BJ) added. From 4 choices of reacting atoms it relaxed 202 poses with the bonds half made, tried to climb from 20 of them to saddles, and drove the bonds from 20 other starts, and found 36 paths, repeats included. The choices were of these sorts: with the molecule's H brought to a Ge atom bonded to three Ge, and its O to a Ge atom bonded to three Ge, across the bond between those; with the molecule's H brought to a Ge atom bonded to three Ge, and its O to a Ge atom bonded to three Ge. A second learned potential made 138 further searches for saddles and relaxed 200 poses of the adsorbed gas. 5 of the lowest paths were then tried in DFT. The record gives one that runs downhill from the gas if there is one, and otherwise the lowest, preferring those without side reactions. Each saddle has a negative curvature in DFT, and was followed down on both sides. A lower path, or another reaction altogether, may exist. Any barrier between the gas and the path's start wasn't searched for in DFT.", "zero_point_terms": "They are harmonic, from the vibrations of 10 atoms at and around the reacting bonds, with all the others held. Each is for r²SCAN+rVV10's own states, and needn't suit a method whose value is between others.", "warnings": "The optimiser's points go through the program's interface for dynamics, which can warn of a trajectory's energy whenever the search jumps to an unrelated structure. A real change of electronic state at a given structure shows against its single point, and is then listed as a doubt."}, "known_errors": ["This sort of step missed our check against measurements. Against 2 measured activation energies of water's and methanol's sticking on Si(001), with zero-point terms added, r²SCAN+rVV10 was off by 0.45 eV on average (123% of their mean size), and too low in each. On the same structures the error was 0.27 eV (74%) in HSE06-D3(BJ), 0.33 eV (92%) in rev-vdW-DF2, 0.15 eV (40%) in RPBE. An apparent activation energy of sticking is only a rough measure of the saddle's energy from the gas. No precursor was checked.", "In 97 random steps of this kind, searched with one potential, a second search with twice the tries found a path more than 0.1 eV lower, or one with no barrier, in 16, where barriers averaged 0.9 eV. Three slower ones hadn't ended, and neither search can find a mechanism that wasn't among its routes.", "On our structures, mostly of non-metals, VASP's single points repeated 133 of r²SCAN+rVV10's barriers to 0.008 eV on average (1% of their mean size), and 159 reaction energies to 0.012 eV (1%). A finer k-mesh moved such values by under 0.01 eV on average (under 1%), and by 0.17 eV at most.", "Energies are electronic ones, extrapolated to no smearing, with no zero-point, thermal or entropy terms and no spin–orbit coupling. They hold for this slab and coverage, and the slab's size wasn't varied for this case."], "reacting_bonds": {"site_and_mechanism": "with the molecule's H brought to a Ge atom bonded to three Ge, and its O to a Ge atom bonded to three Ge", "bonds_to_form": ["H74–Ge52", "O73–Ge53"], "bonds_to_break": ["H74–O73"]}, "outcome": "One saddle was found on the path.", "values": [{"quantity": "barrier", "definition": "The energy of the saddle less that of the path's start.", "eV": {"r²SCAN+rVV10": 0.76, "HSE06-D3(BJ)": 0.94, "rev-vdW-DF2": 0.75, "RPBE": 0.84, "r²SCAN+rVV10 on a finer k-mesh": 0.76, "r²SCAN+rVV10 in VASP": 0.75}, "agreement": "The slab's 3 methods with dispersion span 0.19 eV, or 25% of r²SCAN+rVV10's value.", "zero_point_term_to_add_eV": {"r²SCAN+rVV10": -0.16}}, {"quantity": "saddle's energy from the gas", "definition": "The energy of the saddle less that of the reactants apart. It's negative where the saddle lies below the gas's level.", "eV": {"r²SCAN+rVV10": 0.11, "HSE06-D3(BJ)": 0.37, "rev-vdW-DF2": 0.27, "RPBE": 0.65, "r²SCAN+rVV10 on a finer k-mesh": 0.11, "r²SCAN+rVV10 in VASP": 0.1}, "agreement": "The slab's 3 methods with dispersion agree on the sign, and span 0.26 eV, or 236% of r²SCAN+rVV10's value. RPBE, without dispersion, has the same sign as r²SCAN+rVV10.", "zero_point_term_to_add_eV": {"r²SCAN+rVV10": -0.07}}, {"quantity": "reverse barrier", "definition": "The energy of the saddle less that of the path's end.", "eV": {"r²SCAN+rVV10": 1.19, "HSE06-D3(BJ)": 1.26, "rev-vdW-DF2": 1.0, "RPBE": 1.09, "r²SCAN+rVV10 on a finer k-mesh": 1.19, "r²SCAN+rVV10 in VASP": 1.17}, "agreement": "The slab's 3 methods with dispersion span 0.26 eV, or 22% of r²SCAN+rVV10's value.", "zero_point_term_to_add_eV": {"r²SCAN+rVV10": -0.05}}, {"quantity": "adsorption energy", "definition": "The energy of the path's start less that of the reactants apart. It's negative where the gas binds, before it reacts. Only places near the reacting sites were searched.", "eV": {"r²SCAN+rVV10": -0.65, "HSE06-D3(BJ)": -0.57, "rev-vdW-DF2": -0.48, "RPBE": -0.19, "r²SCAN+rVV10 on a finer k-mesh": -0.65, "r²SCAN+rVV10 in VASP": -0.66}, "agreement": "The slab's 3 methods with dispersion agree on the sign, and span 0.17 eV, or 26% of r²SCAN+rVV10's value. RPBE, without dispersion, has the same sign as r²SCAN+rVV10.", "zero_point_term_to_add_eV": {"r²SCAN+rVV10": 0.09}}, {"quantity": "reaction energy", "definition": "The energy of the path's end less that of the reactants apart. It's negative where the step releases energy. The product is the minimum in which this path ends, and may not be the lowest.", "eV": {"r²SCAN+rVV10": -1.09, "HSE06-D3(BJ)": -0.9, "rev-vdW-DF2": -0.73, "RPBE": -0.44, "r²SCAN+rVV10 on a finer k-mesh": -1.08, "r²SCAN+rVV10 in VASP": -1.08}, "agreement": "The slab's 3 methods with dispersion agree on the sign, and span 0.36 eV, or 33% of r²SCAN+rVV10's value. RPBE, without dispersion, has the same sign as r²SCAN+rVV10.", "zero_point_term_to_add_eV": {"r²SCAN+rVV10": -0.02}}, {"quantity": "reaction energy to the lowest product found", "definition": "The same equation's energy, to the lowest product of a separate search over sites and conformers, which a learned potential proposed and DFT relaxed. No path to that product was calculated. This case's series take this value. Its route or site, before it relaxed: with the molecule's H brought to a Ge atom bonded to three Ge, and its O to a Ge atom bonded to three Ge, across the bond between those. In it Ge49 is bonded to H74, Ge41, Ge42 and Ge52; Ge52 is bonded to O73, Ge45, Ge44 and Ge49; O73 is bonded to H75 and Ge52; H74 is bonded to Ge49.", "eV": {"r²SCAN+rVV10": -1.29, "HSE06-D3(BJ)": -1.12, "rev-vdW-DF2": -0.9, "RPBE": -0.63, "r²SCAN+rVV10 on a finer k-mesh": -1.28, "r²SCAN+rVV10 in VASP": -1.27}, "agreement": "The slab's 3 methods with dispersion agree on the sign, and span 0.39 eV, or 30% of r²SCAN+rVV10's value. RPBE, without dispersion, has the same sign as r²SCAN+rVV10."}], "rate_constants": {"about": "log₁₀ of rates in s⁻¹ over one saddle at one site, by harmonic transition-state theory. Each takes its method's energies, and r²SCAN+rVV10's quantum vibrations of the atoms that the zero-point terms cover, with those under 50 cm⁻¹ raised to that. The spread is that of the methods with dispersion. It isn't the whole error, since tunnelling, other paths, anharmonic motion and the other atoms' entropy are left out. None is given where a barrier is too low for the theory, or from a molecule that the method binds by under 3kT. They haven't been checked against measurements, and aren't rates of growth or etching.", "tables": [{"of": "From the gas over the saddle. It's for a free site and an ideal gas at 1 Torr, and holds while adsorbed molecules mostly desorb again. None is given where they would mostly fill the site.", "rates": [{"celsius": 100, "log10_per_second": {"r²SCAN+rVV10": 1.4, "HSE06-D3(BJ)": -2.1, "rev-vdW-DF2": -0.7, "RPBE": -5.9}, "spread_in_decades": 3.5}, {"celsius": 200, "log10_per_second": {"r²SCAN+rVV10": 1.5, "HSE06-D3(BJ)": -1.3, "rev-vdW-DF2": -0.2, "RPBE": -4.3}, "spread_in_decades": 2.8}, {"celsius": 300, "log10_per_second": {"r²SCAN+rVV10": 1.5, "HSE06-D3(BJ)": -0.7, "rev-vdW-DF2": 0.1, "RPBE": -3.2}, "spread_in_decades": 2.2}, {"celsius": 400, "log10_per_second": {"r²SCAN+rVV10": 1.6, "HSE06-D3(BJ)": -0.3, "rev-vdW-DF2": 0.4, "RPBE": -2.4}, "spread_in_decades": 1.9}]}, {"of": "From the path's start over the saddle. The molecule can desorb instead, so this doesn't rank gases by how readily they react.", "rates": [{"celsius": 100, "log10_per_second": {"r²SCAN+rVV10": 3.7, "HSE06-D3(BJ)": 1.3, "rev-vdW-DF2": 3.9, "RPBE": null}, "spread_in_decades": 2.6}, {"celsius": 200, "log10_per_second": {"r²SCAN+rVV10": 5.4, "HSE06-D3(BJ)": 3.5, "rev-vdW-DF2": 5.5, "RPBE": null}, "spread_in_decades": 2.0}, {"celsius": 300, "log10_per_second": {"r²SCAN+rVV10": 6.5, "HSE06-D3(BJ)": 4.9, "rev-vdW-DF2": 6.6, "RPBE": null}, "spread_in_decades": 1.7}, {"celsius": 400, "log10_per_second": {"r²SCAN+rVV10": 7.3, "HSE06-D3(BJ)": 5.9, "rev-vdW-DF2": 7.4, "RPBE": null}, "spread_in_decades": 1.5}]}, {"of": "Backwards from the path's end over the saddle.", "rates": [{"celsius": 100, "log10_per_second": {"r²SCAN+rVV10": -3.2, "HSE06-D3(BJ)": -4.1, "rev-vdW-DF2": -0.6, "RPBE": -1.8}, "spread_in_decades": 3.5}, {"celsius": 200, "log10_per_second": {"r²SCAN+rVV10": 0.1, "HSE06-D3(BJ)": -0.7, "rev-vdW-DF2": 2.1, "RPBE": 1.1}, "spread_in_decades": 2.8}, {"celsius": 300, "log10_per_second": {"r²SCAN+rVV10": 2.2, "HSE06-D3(BJ)": 1.6, "rev-vdW-DF2": 3.9, "RPBE": 3.1}, "spread_in_decades": 2.3}, {"celsius": 400, "log10_per_second": {"r²SCAN+rVV10": 3.7, "HSE06-D3(BJ)": 3.2, "rev-vdW-DF2": 5.1, "RPBE": 4.5}, "spread_in_decades": 1.9}]}]}, "states": {"about": "All of these are r²SCAN+rVV10's, unless a key names another method. An atom's number is its place in the cell, and a bonded neighbour is any atom within about 1.3 times the sum of the covalent radii, which at a saddle can be a mere contact. Energies count from the surface before the step, with any arriving gas far away. An imaginary wavenumber is from DFT's curvature along a direction that the optimiser's model gave, so its size is a lower limit. Stiff vibrations are the harmonic ones above 1300 cm⁻¹, of the atoms around the reacting bonds alone. Bader's charges are left out where their basins were doubtful, and on a slab with covalent bonds between like atoms, where their signs can mislead. Löwdin's are on another scale, and are too positive by the electrons that their orbitals miss, as their mean shows. A slab's gap and edges are those of the whole thin slab at its k-points, surface states and underside included, so they aren't the material's own. Those points omit Γ, so they can overstate even the slab's gap, and serve only to compare states. Where a molecule has no bound empty level, its LUMO is a state of its box. The dipole is the whole cell's, and is positive where its positive end is on top.", "in_order": [{"state": "the surface before the step", "is": "a minimum", "bonded_neighbours_Å": {"Ge52": "Ge44 2.53, Ge45 2.53, Ge49 2.53", "Ge53": "Ge46 2.44, Ge45 2.44, Ge50 2.53"}, "loewdin_charges_e": {"Ge52": -0.09, "Ge53": 0.2, "mean of all atoms": 0.03}, "gap_eV": {"r²SCAN+rVV10": 0.42, "HSE06-D3(BJ)": 0.76}, "band_edges_from_the_vacuum_eV": {"r²SCAN+rVV10": {"highest_filled": -5.0, "lowest_empty": -4.58}, "HSE06-D3(BJ)": {"highest_filled": -5.1, "lowest_empty": -4.34}}, "dipole_e_Å": -0.15}, {"state": "the arriving gas", "is": "a molecule of H₂O", "lengths_Å": {"H74–O73": 0.96}, "stiff_vibrations_per_cm": [1642, 3811, 3913], "bonded_neighbours_Å": {"O73": "H74 0.96, H75 0.96", "H74": "O73 0.96"}, "loewdin_charges_e": {"O73": -0.73, "H74": 0.43, "mean of all atoms": 0.04}, "homo_lumo_gap_eV": {"r²SCAN+rVV10": 7.22, "HSE06-D3(BJ)": 7.97}}, {"state": "the path's start", "is": "a minimum", "energy_eV": -0.65, "lengths_Å": {"H74–Ge52": 3.02, "O73–Ge53": 2.21, "H74–O73": 0.97}, "stiff_vibrations_per_cm": [1618, 3625, 3755], "bonded_neighbours_Å": {"Ge52": "Ge49 2.52, Ge44 2.52, Ge45 2.53", "Ge53": "O73 2.21, Ge45 2.46, Ge46 2.46, Ge50 2.55", "O73": "H75 0.97, H74 0.97, Ge53 2.21", "H74": "O73 0.97"}, "loewdin_charges_e": {"Ge52": -0.19, "Ge53": 0.28, "O73": -0.59, "H74": 0.43, "mean of all atoms": 0.03}, "gap_eV": {"r²SCAN+rVV10": 0.5, "HSE06-D3(BJ)": 0.85}, "dipole_e_Å": 0.18}, {"state": "the saddle", "is": "a saddle", "energy_eV": 0.11, "lengths_Å": {"H74–Ge52": 1.75, "O73–Ge53": 1.95, "H74–O73": 1.43}, "angles_deg": {"O73–H74–Ge52": 149, "H74–O73–Ge53": 107}, "imaginary_wavenumber_per_cm": 1146, "stiff_vibrations_per_cm": [3766], "bonded_neighbours_Å": {"Ge52": "H74 1.75, Ge45 2.47, Ge49 2.49, Ge44 2.50", "Ge53": "O73 1.95, Ge45 2.44, Ge46 2.53, Ge50 2.57", "O73": "H75 0.97, Ge53 1.95", "H74": "Ge52 1.75"}, "loewdin_charges_e": {"Ge52": -0.09, "Ge53": 0.38, "O73": -0.64, "H74": 0.17, "mean of all atoms": 0.03}, "gap_eV": {"r²SCAN+rVV10": 0.51, "HSE06-D3(BJ)": 0.86}, "dipole_e_Å": 0.04}, {"state": "the path's end", "is": "a minimum", "energy_eV": -1.09, "lengths_Å": {"H74–Ge52": 1.53, "O73–Ge53": 1.81, "H74–O73": 3.92}, "stiff_vibrations_per_cm": [2067, 3819], "bonded_neighbours_Å": {"Ge52": "H74 1.53, Ge44 2.45, Ge45 2.45, Ge49 2.50", "Ge53": "O73 1.81, Ge45 2.46, Ge46 2.48, Ge50 2.59", "O73": "H75 0.96, Ge53 1.81", "H74": "Ge52 1.53"}, "loewdin_charges_e": {"Ge52": 0.11, "Ge53": 0.49, "O73": -0.73, "H74": 0.0, "mean of all atoms": 0.03}, "gap_eV": {"r²SCAN+rVV10": 0.47, "HSE06-D3(BJ)": 0.82}, "dipole_e_Å": -0.13}]}, "structures": {"about": "Positions in Å of the reacting groups and the atoms that hold them, with the vacuum along +z. The slab is periodic in its plane, so two bonded atoms may be printed a cell apart. The minima and saddles are r²SCAN+rVV10's.", "the path's start": "Ge44 7.13 1.56 14.08; Ge45 9.74 4.24 13.97; Ge46 12.77 7.23 14.07; Ge49 6.36 4.96 14.84; Ge50 8.93 8.03 15.66; Ge52 8.08 3.30 15.63; Ge53 10.66 6.30 14.95; O73 10.96 5.47 16.98; H74 10.39 4.69 17.00; H75 10.55 6.11 17.58", "the saddle": "Ge44 7.14 1.50 14.13; Ge45 9.75 4.31 13.74; Ge46 12.69 7.13 14.20; Ge49 6.31 5.02 14.81; Ge50 8.87 8.02 15.70; Ge52 8.13 3.43 15.38; Ge53 10.55 6.15 15.14; O73 10.39 5.01 16.71; H74 9.31 4.12 16.48; H75 10.20 5.52 17.51", "the path's end": "Ge44 7.03 1.44 13.98; Ge45 9.88 4.32 14.02; Ge46 12.68 7.18 14.08; Ge49 6.22 5.08 14.82; Ge50 8.91 8.05 15.71; Ge52 7.97 3.34 15.20; Ge53 10.72 6.25 15.28; O73 11.22 5.54 16.87; H74 8.17 3.07 16.70; H75 11.28 6.22 17.55"}, "run_times": ["search for the step's paths with the learned potential PET-MAD and D3(BJ) (75 atoms): 2,138 s on 16 vCPUs (AMD EPYC).", "first guesses at the step's saddles with the learned potential PET-MAD and D3(BJ) (75 atoms): 237 s on 16 vCPUs (AMD EPYC).", "searches for saddles and their ends with a learned potential, and not DFT, 3 runs (75 atoms): 8 to 197 s each on one shared H100.", "relaxations with a learned potential, and not DFT, 2 runs (75 atoms): 25 to 40 s each on one shared H100.", "checks of the proposed structures with the learned potential PET-MAD and D3(BJ), 2 runs (75 atoms): 17 to 92 s each on 8 vCPUs (AMD EPYC).", "r²SCAN+rVV10 relaxation in our DFT code, with the learned potential PET-MAD choosing the steps, 9 runs (72 to 75 atoms): 71 to 230 s each on 16 vCPUs (AMD EPYC, Intel Xeon).", "r²SCAN+rVV10 single point in our DFT code, with a search for lower electronic states, 14 runs (72 to 75 atoms): 141 to 759 s each on 16 vCPUs (AMD EPYC, AMD EPYC 9755, Intel Xeon).", "r²SCAN+rVV10 relaxation of a molecule in our DFT code, with the learned potential PET-MAD choosing the steps (3 atoms): 12 s on 8 vCPUs (AMD EPYC).", "r²SCAN+rVV10 single point of a molecule in our DFT code, with a search for lower electronic states, 2 runs (3 atoms): 15 to 23 s each on 8 vCPUs (AMD EPYC, Intel Xeon).", "r²SCAN+rVV10 search for saddles and their ends in our DFT code, with the learned potential PET-MAD choosing the steps (75 atoms): 1,447 s on 16 vCPUs (AMD EPYC).", "search for the lowest product with the learned potential PET-MAD and D3(BJ) (75 atoms): 145 s on 16 vCPUs (Intel Xeon).", "rev-vdW-DF2 single point in our DFT code, with a search for lower electronic states, 2 runs (72 to 75 atoms): 153 to 220 s each on 16 vCPUs (AMD EPYC, AMD EPYC 9755).", "RPBE single point in our DFT code, with a search for lower electronic states, 2 runs (72 to 75 atoms): 80 to 110 s each on 16 vCPUs (AMD EPYC).", "HSE06-D3(BJ) single point in our DFT code, with a search for lower electronic states, 2 runs (72 to 75 atoms): 1,197 to 1,339 s each on 16 vCPUs (AMD EPYC 9755, Intel Xeon).", "rev-vdW-DF2 single point of a molecule in our DFT code, with a search for lower electronic states (3 atoms): 11 s on 8 vCPUs (AMD EPYC).", "RPBE single point of a molecule in our DFT code, with a search for lower electronic states (3 atoms): 6 s on 8 vCPUs (AMD EPYC).", "HSE06-D3(BJ) single point of a molecule in our DFT code, with a search for lower electronic states (3 atoms): 12 s on 8 vCPUs (AMD EPYC).", "rev-vdW-DF2 single points on 3 structures in our DFT code, with a search for lower electronic states (75 atoms): 379 s on 16 vCPUs (AMD EPYC).", "RPBE single points on 3 structures in our DFT code, with a search for lower electronic states (75 atoms): 1,369 s on 16 vCPUs (Intel Xeon).", "HSE06-D3(BJ) single points on 3 structures in our DFT code, with a search for lower electronic states (75 atoms): 6,555 s on 16 vCPUs (Intel Xeon).", "r²SCAN+rVV10 single points on 3 structures in our DFT code, with a search for lower electronic states (75 atoms): 2,300 s on 16 vCPUs (Intel Xeon).", "r²SCAN+rVV10 force constants by finite differences in our DFT code, 4 runs (72 to 75 atoms): 741 to 1,635 s each on 16 vCPUs (AMD EPYC, Intel Xeon).", "r²SCAN+rVV10 force constants by finite differences in our DFT code (3 atoms): 35 s on 8 vCPUs (AMD EPYC)."]}